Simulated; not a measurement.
{"formula": "Zr2Co", "space_group": "I4/mcm", "property": "relaxed structure and ground state", "method": {"name": "r²SCANh", "program": "dft", "in_general": "The crystal is relaxed with density functional theory in a plane-wave PAW code, using r²SCANh, a hybrid of r²SCAN with a tenth of exact exchange, with spin. DFT starts from a learned potential's guess (PET-MAD or PET-OMat) where that lies near the starting structure, and from the starting structure too where the guess goes far. A few collinear magnetic orders are tried wherever a moment survives, and the relaxation keeps the starting symmetry unless such an order lowers it. All this is at 0 K, for perfectly ordered crystals, without zero-point energy, spin–orbit coupling, a Hubbard U or long-range dispersion forces. Here r²SCAN relaxes each crystal first and searches its magnetic orders. r²SCANh then relaxes it again on a coarser k-mesh, and its energy is corrected to the usual mesh by the change that r²SCAN shows between the two. That leaves an error of about 2 meV per atom in an insulator, and up to 20 in a metal. Where both functionals give a crystal no moments and a gap of over 0.15 eV, and r²SCAN shows that the coarser mesh displaces its structure, that is corrected in the same way.", "caveats": ["In a magnetic alloy or element, r²SCANh has several states of the d orbitals, and one of lower symmetry may lie below this one. In our tests in HSE06 one did in four of eight such metals, by 0.04 to 0.21 eV per atom. Opposed spins can themselves lower the symmetry and reach such a state, so the difference between the two orders may be off by as much.", "The hcp Co that was compared keeps the crystal's symmetry. In our tests in HSE06, a state of its d orbitals with lower symmetry lay up to 0.11 eV per atom below that, though still above fcc Co."]}, "notes": ["In a magnetic alloy or element, r²SCANh has several states of the d orbitals, and one of lower symmetry may lie below this one. In our tests in HSE06 one did in four of eight such metals, by 0.04 to 0.21 eV per atom. Opposed spins can themselves lower the symmetry and reach such a state, so the difference between the two orders may be off by as much.", "r²SCANh began from r²SCAN's result, and ran on a coarser k-mesh. Its energy is corrected to the usual mesh by the change that r²SCAN shows between the two, which in a metal leaves it uncertain by 5 to 20 meV per atom.", "The hcp Co that was compared keeps the crystal's symmetry. In our tests in HSE06, a state of its d orbitals with lower symmetry lay up to 0.11 eV per atom below that, though still above fcc Co."], "structure": {"cell": {"a": 6.34, "c": 5.71}, "sites": [["Zr", "8h", 0.1754, 0.6754, 0], ["Co", "4a", 0, 0, 0.25]], "relaxed_in": "r²SCANh", "starting_structure": "a measured one from the Crystallography Open Database", "before_relaxation": {"space_group": "I4/mcm", "cell": {"a": 6.364, "c": 5.518}, "sites": [["Zr", "8h", 0.1704, 0.6704, 0], ["Co", "4a", 0, 0, 0.25]]}}, "values": {"volume_Å3_per_atom": 19.13, "density_g_per_cm3": 6.99, "formation_energy_eV_per_atom": -0.132, "band_gap_eV": 0.0, "magnetic_order": "antiferromagnetic", "net_spin_moment_μB_per_formula_unit": 0.0, "largest_atomic_spin_moment_μB": 1.49}, "measured": ["Measured at an unlisted temperature: a = 6.364 Å and c = 5.518 Å (Havinga et al., Journal of the Less-Common Metals 27, 169, 1972; COD 1524514). The relaxed volume is 2.7% larger. In the measured cell, the relaxed fractional coordinates put every atom within 0.05 Å of its measured place."], "notes_on_the_results": {"notes": ["Relaxed Zr₂Co: space group I4/mcm, 6 atoms in the primitive cell, 19.13 Å³ per atom, 6.99 g/cm³", "Neighbours: Zr has 4 Co at 2.74 Å and 11 Zr (3 at 3.15, 4 at 3.31 and 4 at 3.62 Å). Co has 8 Zr at 2.74 Å and 2 Co at 2.86 Å.", "Formation energy: −0.132 eV per atom, from ω-Zr (space group P6/mmm; r²SCANh puts this form 13 meV per atom lower than hcp Zr) and ferromagnetic fcc Co (space group Fm-3m; r²SCANh puts this form 136 meV per atom lower than hcp Co).", "Magnetism: antiferromagnetic, with no net moment. Spins are opposed in all of the Co–Co pairs at 2.86 Å. The moments within atomic spheres, whose radii are about 0.4 of each atom's shortest bond and so grow with it, are Zr ±0.06, Co ±1.49 μB. r²SCAN searched the magnetic orders from ten collinear starts, and its best with opposed spins was then relaxed in r²SCANh, as were parallel spins. In r²SCANh it lies 94 meV per Co below them, give or take 60 on these k-meshes. In r²SCAN itself, the best order with opposed spins lies 19.7 meV per Co below parallel spins.", "This order strains the crystal by up to 0.2%, which is averaged out in the structure above.", "r²SCAN had relaxed the crystal to 18.62 Å³ per atom.", "Band gap (r²SCANh): none, so it is a metal."]}, "run_times": {"this_calculation": ["r²SCAN single point, 18 runs: from 6 s (6 atoms, 5×5×5 k-mesh, spin-polarised) to 33 s (12 atoms, 144 k-points, spin-polarised, light settings) on 4 vCPUs (AMD EPYC), summing to 5.0 min.", "r²SCAN single point, 6 runs (spin-polarised): from 15 s (24 atoms, 72 k-points, light settings) to 40 s (12 atoms, 384 k-points) on 16 vCPUs, summing to 2.5 min.", "r²SCAN relaxation, 2 runs (spin-polarised, 5 steps): 6 s (6 atoms, 7×7×7 k-mesh) and 15 s (12 atoms, 180 k-points) on 16 vCPUs (AMD EPYC).", "r²SCANh single point, 6 runs (spin-polarised): from 78 s (6 atoms, 6×6×6 k-mesh) to 8.9 min (12 atoms, 108 k-points) on 16 vCPUs, summing to 24 min.", "r²SCANh relaxation, 2 runs (spin-polarised): 6.1 min (6 atoms, 6×6×6 k-mesh, 5 steps) and 32 min (12 atoms, 108 k-points, 6 steps) on 16 vCPUs (AMD EPYC).", "Together these used 18 vCPU-hours."]}}